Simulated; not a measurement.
{"formula": "BaAu11Al", "space_group": "C2/m", "property": "Bader charges", "method": {"name": "r²SCAN, with Bader's analysis of the density", "program": "our DFT code", "known_error": "In our tests on over 100 crystals, our DFT code's and VASP's mean charges of an element differed by 0.01 e in the median, and by about 0.3 e at most, in perchlorates, where our DFT code's match a calculation with all the electrons."}, "notes": ["Sites are numbered by element in the order of the structure's list, and are given only where an element's atoms differ by 0.05 e or more.", "A Bader charge is not an oxidation state: in a salt it's usually smaller, and in an alloy it also counts how the atoms share the space.", "Our own script averages the atoms' charges, and gives any maximum of the density on a bond between two like atoms of a non-metal or metalloid to those atoms.", "Electrons between the atoms, as in an electride, count as an atom's unless the density has a maximum there.", "The values leave out spin–orbit coupling."], "values": {"mean_charges_e": {"Ba": 1.41, "Au": -0.31, "Al": 1.96}, "charges_of_unlike_sites_e": {"Au1": -0.46, "Au2": -0.16, "Au3": -0.47, "Au4": -0.18}, "mean_basin_volumes_Å3": {"Ba": 23.5, "Au": 20.3, "Al": 6.7}}, "structure": {"cell": {"a": 5.501, "b": 12.956, "c": 7.432, "beta": 106.82}, "sites": [["Ba", "2a", 0, 0, 0], ["Au", "2c", 0, 0, 0.5], ["Au", "4e", 0.25, 0.25, 0], ["Au", "8j", 0.0813, 0.3905, 0.2359], ["Au", "8j", 0.1447, 0.1782, 0.3497], ["Al", "2d", 0, 0.5, 0.5]], "relaxed_in": "r²SCAN", "starting_structure": "a calculated one from the Alexandria database"}, "ground_state": {"method": "r²SCAN", "program": "our DFT code", "energy_above_hull_meV_per_atom": 11, "magnetic_order": "none"}, "run_times": {"this_property": ["Our DFT code, r²SCAN single point with Bader charges (13 atoms, 375 k-points): 36 s on 16 vCPUs (AMD EPYC)."]}}